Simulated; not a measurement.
{"formula": "RbGdCdTe3", "space_group": "Cmcm", "property": "altermagnetism and spin splitting", "method": {"name": "r²SCAN+rVV10", "program": "dft", "known_error": "Its classing of a given order agreed with a second analysis for all 137 antiferromagnets in our tests, so it is as sure as the calculated order and structure."}, "notes": ["The values leave out spin–orbit coupling.", "The remaining notes are on the crystal's structure and ground state.", "The gap in r²SCAN+rVV10 is typically 20 to 30% too narrow, by our tests.", "With spin–orbit coupling a gap in r²SCAN+rVV10 is usually too narrow, so it needn't be nearer the real one than the gap without.", "r²SCAN+rVV10 can choose the wrong magnetic order, or give one to a crystal that really has none."], "caution": "The crystal's structure or ground state is in some doubt; see the notes after the results.", "values": {"is_altermagnet": false, "largest_spin_moment_within_a_sphere_μB": 7.02, "best_other_order_less_best_altermagnet_meV_per_magnetic_atom": -0.9}, "structure": {"cell": {"a": 4.511, "b": 15.987, "c": 11.807}, "sites": [["Rb", "4c", 0, 0.2486, 0.25], ["Gd", "4a", 0, 0, 0], ["Cd", "4c", 0, 0.5385, 0.25], ["Te", "4c", 0, 0.9286, 0.25], ["Te", "8f", 0, 0.3689, 0.5498]], "relaxed_in": "r²SCAN+rVV10", "starting_structure": "a calculated one, made by putting other elements into a structure from the Materials Project or the Crystallography Open Database and relaxing it with the learned potential PET-OMat"}, "ground_state": {"method": "r²SCAN+rVV10", "program": "dft", "energy_above_hull_meV_per_atom": 0, "magnetic_order": "antiferromagnetic"}, "notes_on_the_results": {"notes": ["In the calculated order, spins are opposed in all of the Gd–Gd pairs at 4.51 Å and in all at 5.90 Å. The real crystal's pattern can be another.", "It isn't an altermagnet, since a translation takes one spin's atoms to the other's, which makes the two spins' bands the same at every k-point. Of the orders that were searched, the best altermagnet lies 0.9 meV per Gd higher. That compares the best order of each sort on the structure and k-points of the search's rougher runs, and so leaves out what each gains by relaxing.", "The remaining notes are on the crystal's structure and ground state.", "The ground state's band edges weren't searched for again with spin–orbit coupling, so its gap with that may be too wide."]}}